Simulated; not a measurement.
{"formula": "Na4Mg(SCN)6", "space_group": "P-31c", "property": "elastic stiffness", "method": {"name": "r²SCAN, from the stresses under strains of about 1% with the atoms relaxed, at 0 K", "program": "dft", "known_error": "In our tests of r²SCAN on semiconductors and insulators without moments, the bulk modulus was typically 6% from the measured one (167 crystals), and the shear modulus 4%, mostly too high (57)."}, "notes": ["The constants are the independent ones, in Voigt's notation, with x along a and y in the plane of a and b.", "The first three moduli are a polycrystal's, as Hill's means of Reuss's and Voigt's bounds, and they give the sound speeds and the Debye temperature. The hydrostatic bulk modulus is a single crystal's, in the limit of zero pressure. The minimum conductivity is Cahill's estimate of what vibrations alone would carry in the same solid fully disordered, at high temperature, and isn't the crystal's.", "An elastically stable crystal can still have unstable vibrations.", "The remaining notes are on the crystal's structure and ground state.", "The gap in r²SCAN is typically 20 to 30% too narrow, by our tests."], "structure": {"cell": {"a": 8.609, "c": 13.839}, "sites": [["Na", "2b", 0, 0, 0], ["Na", "2c", "1/3", "2/3", 0.25], ["Na", "4f", "1/3", "2/3", 0.5252], ["Mg", "2d", "2/3", "1/3", 0.25], ["C", "12i", 0.0036, 0.3438, 0.1356], ["N", "12i", 0.1309, 0.4695, 0.6565], ["S", "12i", 0.1608, 0.3529, 0.3918]], "relaxed_in": "r²SCAN", "starting_structure": "a measured one from the Crystallography Open Database"}, "values": {"bulk_modulus_GPa": 13.5, "shear_modulus_GPa": 8.9, "young_modulus_GPa": 21.8, "poisson_ratio": 0.23, "elastically_stable": true, "elastic_constants_GPa": {"C11": 25.9, "C12": 6.3, "C13": 6.1, "C33": 32.8, "C44": 7.2, "C15": -2.0}, "density_g_per_cm3": 1.74, "hydrostatic_bulk_modulus_GPa": 13.4, "bulk_modulus_bounds_GPa": [13.4, 13.5], "shear_modulus_bounds_GPa": [8.5, 9.2], "universal_anisotropy_index": 0.47, "bulk_over_shear_modulus": 1.52, "young_moduli_along_x_y_z_GPa": [22.9, 22.9, 30.5], "linear_compressibilities_along_x_y_z_per_TPa": [27.2, 27.2, 20.4], "longitudinal_sound_speed_km_per_s": 3.81, "transverse_sound_speed_km_per_s": 2.26, "mean_sound_speed_km_per_s": 2.5, "debye_temperature_K": 277, "minimum_lattice_thermal_conductivity_W_per_m_K": 0.64}, "ground_state": {"method": "r²SCAN", "program": "dft", "energy_above_hull_meV_per_atom": 93, "magnetic_order": "none"}, "run_times": {"this_property": ["r²SCAN relaxation in a fixed cell for the elastic constants (46 atoms, 24 k-points, 5 steps): 5 s on one H100 GPU.", "r²SCAN relaxation in a fixed cell for the elastic constants, 3 runs (46 atoms, 24 k-points, 5 steps): 82 s to 4.1 min each on 4 vCPUs, summing to 7.5 min.", "r²SCAN relaxation in a fixed cell for the elastic constants (46 atoms, 24 k-points, 2 steps): 25 s on 16 vCPUs (Intel Xeon).", "Together these used 37 vCPU-minutes and 5 s of an H100."]}}